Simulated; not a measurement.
{"material": "amorphous ZrO₂ on GaN", "family": "amorphous insulators on GaN and silicon carbide", "design": {"channel": "GaN", "host": "Zr", "guest": null, "share": 0.3, "nitrogen": 0}, "what": "one periodic stack of amorphous ZrO₂ and GaN(0001), with two interfaces", "formula": "Ga120Zr35H18N120O79", "method": "Quenched from the melt with the learned potential PET-MAD, and partly relaxed in r²SCAN with the channel's inner planes held. The barriers use this stack's line-up, HSE06 edges for the channel, and dielectric-dependent PBE0 edges for the vibrating glass. The channel is two mirrored halves, whose backs are capped with hydrogen and face each other across a gap.", "check_against_measurements": {"summary": "Barriers for holes were compared with 18 photoemission values from three groups, mostly of simple oxides on GaN. A change of insulator within one group's values was 0.63 eV off, against 1.03 eV for predicting no change, but among the metal oxides alone it was hardly better than predicting no change. Barriers for electrons failed the same check (1.6 eV off, no better than no change), and oxynitrides, the interface's own dipole and the other properties are unchecked.", "properties": {"barrier for holes": {"bar": "missed, with an error in a change of 0.63 eV, where 0.5 was allowed and predicting no change gives 1.03", "least_change_taken_as_resolved": "0.65 eV"}}, "failed": {"barrier for electrons": "an error in a change of 1.63 eV, against a bar of 0.50 and 1.60 for predicting no change"}}, "known_limit": "Against 12 measured cases on GaN and SiC, ten of this method's conduction edges were within about 0.8 eV, as often high as low. MgO's was about 3 eV too low, and that of an oxide of Al and Ti 1.5 eV too high. So a change in the barrier for electrons between insulators was no better than predicting none.", "caveats": ["By our own rule, a cell is partly crystallised if its cations' strongest Bragg peak is over half a perfect crystal's. Glassy ones have 0.15 to 0.4 of it, and some lie between.", "The hybrid's gaps of these glasses can miss those of real films by about 2 eV either way. Silica's is 9.9 eV against a measured 8.9 (Afanas'ev and Stesmans, 2000), and MgO's barriers on GaN are 2.3 eV for holes and 0.1 for electrons, against a measured 1.2 and 2.8 (Supardan and colleagues, 2019)."], "against_photoemission": "In this design's mean, the insulator's conduction edge over the channel's valence edge is 0.40 eV below one group's measured value, and the barrier for holes is 0.75 eV above one group's measured value.", "quench_ps": 14.1, "partly_crystallised": false, "strongest_bragg_peak_of_the_cations": 0.379, "barriers_ev": {"electrons": 1.105, "holes": 1.188}, "r2scan_gap_at_one_k_point_ev": 2.428, "largest_force_left_ev_angstrom": 0.409, "structure_from_learned_potential": {"lattice_angstrom": [[9.567, 5.524, 0.0], [-9.567, 5.524, 0.0], [0.0, 0.0, 44.613]], "sites_fractional": [["Ga", 0.9966, 0.5035, 0.6287], ["Ga", 0.167, 0.8367, 0.6277], ["Ga", 0.9976, 0.0023, 0.6297], ["Ga", 0.1678, 0.3374, 0.6293], ["Ga", 0.3309, 0.6659, 0.6275], ["Ga", 0.332, 0.1682, 0.6258], ["Ga", 0.4982, 0.502, 0.6288], ["Ga", 0.664, 0.8338, 0.6308], ["Ga", 0.4984, 0.0016, 0.6271], ["Ga", 0.665, 0.3339, 0.6294], ["Ga", 0.8278, 0.6694, 0.6302], ["Ga", 0.8316, 0.1679, 0.6307], ["N", 0.1644, 0.6672, 0.6141], ["N", 0.3324, 0.0013, 0.6131], ["N", 0.1634, 0.1683, 0.6144], ["N", 0.3321, 0.5003, 0.6138], ["N", 0.4992, 0.8342, 0.6147], ["N", 0.5006, 0.3362, 0.6143], ["N", 0.665, 0.6702, 0.6147], ["N", 0.8304, 0.0014, 0.6157], ["N", 0.6671, 0.1681, 0.6146], ["N", 0.8287, 0.5027, 0.615], ["N", 0.9965, 0.8355, 0.6151], ["N", 0.9985, 0.3354, 0.616], ["Ga", 0.1663, 0.6665, 0.5705], ["Ga", 0.3331, 0.9997, 0.5699], ["Ga", 0.1654, 0.1667, 0.5706], ["Ga", 0.3333, 0.4998, 0.5705], ["Ga", 0.5007, 0.8334, 0.5708], ["Ga", 0.501, 0.3344, 0.5706], ["Ga", 0.6669, 0.6676, 0.5711], ["Ga", 0.8326, 0.0, 0.5715], ["Ga", 0.6674, 0.1673, 0.5708], ["Ga", 0.8325, 0.5006, 0.5711], ["Ga", 0.9989, 0.8336, 0.5712], ["Ga", 0.9997, 0.3332, 0.5714], ["N", 0.0, 0.5, 0.5563], ["N", 0.1667, 0.8333, 0.5563], ["N", 0.0, 0.0, 0.5563], ["N", 0.1667, 0.3333, 0.5563], ["N", 0.3333, 0.6667, 0.5563], ["N", 0.3333, 0.1667, 0.5563], ["N", 0.5, 0.5, 0.5563], ["N", 0.6667, 0.8333, 0.5563], ["N", 0.5, 0.0, 0.5563], ["N", 0.6667, 0.3333, 0.5563], ["N", 0.8333, 0.6667, 0.5563], ["N", 0.8333, 0.1667, 0.5563], ["Ga", 0.0, 0.5, 0.5125], ["Ga", 0.1667, 0.8333, 0.5125], ["Ga", 0.0, 0.0, 0.5125], ["Ga", 0.1667, 0.3333, 0.5125], ["Ga", 0.3333, 0.6667, 0.5125], ["Ga", 0.3333, 0.1667, 0.5125], ["Ga", 0.5, 0.5, 0.5125], ["Ga", 0.6667, 0.8333, 0.5125], ["Ga", 0.5, 0.0, 0.5125], ["Ga", 0.6667, 0.3333, 0.5125], ["Ga", 0.8333, 0.6667, 0.5125], ["Ga", 0.8333, 0.1667, 0.5125], ["N", 0.1667, 0.6667, 0.4981], ["N", 0.3333, 1.0, 0.4981], ["N", 0.1667, 0.1667, 0.4981], ["N", 0.3333, 0.5, 0.4981], ["N", 0.5, 0.8333, 0.4981], ["N", 0.5, 0.3333, 0.4981], ["N", 0.6667, 0.6667, 0.4981], ["N", 0.8333, 1.0, 0.4981], ["N", 0.6667, 0.1667, 0.4981], ["N", 0.8333, 0.5, 0.4981], ["N", 0.0, 0.8333, 0.4981], ["N", 1.0, 0.3333, 0.4981], ["Ga", 0.1667, 0.6667, 0.4543], ["Ga", 0.3333, 1.0, 0.4543], ["Ga", 0.1667, 0.1667, 0.4543], ["Ga", 0.3333, 0.5, 0.4543], ["Ga", 0.5, 0.8333, 0.4543], ["Ga", 0.5, 0.3333, 0.4543], ["Ga", 0.6667, 0.6667, 0.4543], ["Ga", 0.8333, 1.0, 0.4543], ["Ga", 0.6667, 0.1667, 0.4543], ["Ga", 0.8333, 0.5, 0.4543], ["Ga", 0.0, 0.8333, 0.4543], ["Ga", 1.0, 0.3333, 0.4543], ["N", 0.0, 0.5, 0.4399], ["N", 0.1667, 0.8333, 0.4399], ["N", 0.0, 0.0, 0.4399], ["N", 0.1667, 0.3333, 0.4399], ["N", 0.3333, 0.6667, 0.4399], ["N", 0.3333, 0.1667, 0.4399], ["N", 0.5, 0.5, 0.4399], ["N", 0.6667, 0.8333, 0.4399], ["N", 0.5, 0.0, 0.4399], ["N", 0.6667, 0.3333, 0.4399], ["N", 0.8333, 0.6667, 0.4399], ["N", 0.8333, 0.1667, 0.4399], ["Ga", 0.0, 0.5, 0.396], ["Ga", 0.1667, 0.8333, 0.396], ["Ga", 0.0, 0.0, 0.396], ["Ga", 0.1667, 0.3333, 0.396], ["Ga", 0.3333, 0.6667, 0.396], ["Ga", 0.3333, 0.1667, 0.396], ["Ga", 0.5, 0.5, 0.396], ["Ga", 0.6667, 0.8333, 0.396], ["Ga", 0.5, 0.0, 0.396], ["Ga", 0.6667, 0.3333, 0.396], ["Ga", 0.8333, 0.6667, 0.396], ["Ga", 0.8333, 0.1667, 0.396], ["N", 0.1667, 0.6667, 0.3817], ["N", 0.3333, 1.0, 0.3817], ["N", 0.1667, 0.1667, 0.3817], ["N", 0.3333, 0.5, 0.3817], ["N", 0.5, 0.8333, 0.3817], ["N", 0.5, 0.3333, 0.3817], ["N", 0.6667, 0.6667, 0.3817], ["N", 0.8333, 1.0, 0.3817], ["N", 0.6667, 0.1667, 0.3817], ["N", 0.8333, 0.5, 0.3817], ["N", 0.0, 0.8333, 0.3817], ["N", 1.0, 0.3333, 0.3817], ["H", 0.3333, 1.0, 0.3588], ["H", 0.1667, 0.1667, 0.3588], ["H", 0.3333, 0.5, 0.3588], ["H", 0.5, 0.8333, 0.3588], ["H", 0.6667, 0.6667, 0.3588], ["H", 0.6667, 0.1667, 0.3588], ["H", 0.8333, 0.5, 0.3588], ["H", 0.0, 0.8333, 0.3588], ["H", 1.0, 0.3333, 0.3588], ["Ga", 0.003, 0.5052, 0.0], ["Ga", 0.1703, 0.8323, 0.001], ["Ga", 0.0054, 0.9991, 0.0009], ["Ga", 0.1668, 0.3347, 0.9991], ["Ga", 0.3317, 0.6697, 0.0018], ["Ga", 0.3375, 0.1692, 0.999], ["Ga", 0.5003, 0.5009, 0.9997], ["Ga", 0.6624, 0.8317, 0.999], ["Ga", 0.5024, 0.0075, 0.998], ["Ga", 0.6707, 0.3378, 0.001], ["Ga", 0.8345, 0.6709, 0.0009], ["Ga", 0.8328, 0.1646, 0.9994], ["N", 0.1664, 0.6669, 0.0159], ["N", 0.3364, 0.0029, 0.0141], ["N", 0.1711, 0.1695, 0.0141], ["N", 0.3326, 0.5007, 0.0143], ["N", 0.5001, 0.8394, 0.014], ["N", 0.5016, 0.3353, 0.0139], ["N", 0.6655, 0.6685, 0.0143], ["N", 0.8341, 0.9965, 0.0135], ["N", 0.6699, 0.1699, 0.0141], ["N", 0.836, 0.5035, 0.0148], ["N", 0.004, 0.834, 0.015], ["N", 0.9982, 0.3346, 0.0134], ["Ga", 0.1663, 0.6665, 0.0589], ["Ga", 0.3344, 0.0007, 0.0578], ["Ga", 0.1679, 0.1674, 0.0579], ["Ga", 0.3331, 0.4997, 0.058], ["Ga", 0.5005, 0.8349, 0.0578], ["Ga", 0.4999, 0.3334, 0.0579], ["Ga", 0.6664, 0.6672, 0.058], ["Ga", 0.8333, 0.9992, 0.0577], ["Ga", 0.667, 0.1667, 0.0579], ["Ga", 0.834, 0.5004, 0.0582], ["Ga", 0.0006, 0.8334, 0.0584], ["Ga", 0.9999, 0.3337, 0.0576], ["N", 0.0, 0.5, 0.0726], ["N", 0.1667, 0.8333, 0.0726], ["N", 0.0, 0.0, 0.0726], ["N", 0.1667, 0.3333, 0.0726], ["N", 0.3333, 0.6667, 0.0726], ["N", 0.3333, 0.1667, 0.0726], ["N", 0.5, 0.5, 0.0726], ["N", 0.6667, 0.8333, 0.0726], ["N", 0.5, 0.0, 0.0726], ["N", 0.6667, 0.3333, 0.0726], ["N", 0.8333, 0.6667, 0.0726], ["N", 0.8333, 0.1667, 0.0726], ["Ga", 0.0, 0.5, 0.1164], ["Ga", 0.1667, 0.8333, 0.1164], ["Ga", 0.0, 0.0, 0.1164], ["Ga", 0.1667, 0.3333, 0.1164], ["Ga", 0.3333, 0.6667, 0.1164], ["Ga", 0.3333, 0.1667, 0.1164], ["Ga", 0.5, 0.5, 0.1164], ["Ga", 0.6667, 0.8333, 0.1164], ["Ga", 0.5, 0.0, 0.1164], ["Ga", 0.6667, 0.3333, 0.1164], ["Ga", 0.8333, 0.6667, 0.1164], ["Ga", 0.8333, 0.1667, 0.1164], ["N", 0.1667, 0.6667, 0.1308], ["N", 0.3333, 1.0, 0.1308], ["N", 0.1667, 0.1667, 0.1308], ["N", 0.3333, 0.5, 0.1308], ["N", 0.5, 0.8333, 0.1308], ["N", 0.5, 0.3333, 0.1308], ["N", 0.6667, 0.6667, 0.1308], ["N", 0.8333, 1.0, 0.1308], ["N", 0.6667, 0.1667, 0.1308], ["N", 0.8333, 0.5, 0.1308], ["N", 0.0, 0.8333, 0.1308], ["N", 1.0, 0.3333, 0.1308], ["Ga", 0.1667, 0.6667, 0.1746], ["Ga", 0.3333, 1.0, 0.1746], ["Ga", 0.1667, 0.1667, 0.1746], ["Ga", 0.3333, 0.5, 0.1746], ["Ga", 0.5, 0.8333, 0.1746], ["Ga", 0.5, 0.3333, 0.1746], ["Ga", 0.6667, 0.6667, 0.1746], ["Ga", 0.8333, 1.0, 0.1746], ["Ga", 0.6667, 0.1667, 0.1746], ["Ga", 0.8333, 0.5, 0.1746], ["Ga", 0.0, 0.8333, 0.1746], ["Ga", 1.0, 0.3333, 0.1746], ["N", 0.0, 0.5, 0.189], ["N", 0.1667, 0.8333, 0.189], ["N", 0.0, 0.0, 0.189], ["N", 0.1667, 0.3333, 0.189], ["N", 0.3333, 0.6667, 0.189], ["N", 0.3333, 0.1667, 0.189], ["N", 0.5, 0.5, 0.189], ["N", 0.6667, 0.8333, 0.189], ["N", 0.5, 0.0, 0.189], ["N", 0.6667, 0.3333, 0.189], ["N", 0.8333, 0.6667, 0.189], ["N", 0.8333, 0.1667, 0.189], ["Ga", 0.0, 0.5, 0.2329], ["Ga", 0.1667, 0.8333, 0.2329], ["Ga", 0.0, 0.0, 0.2329], ["Ga", 0.1667, 0.3333, 0.2329], ["Ga", 0.3333, 0.6667, 0.2329], ["Ga", 0.3333, 0.1667, 0.2329], ["Ga", 0.5, 0.5, 0.2329], ["Ga", 0.6667, 0.8333, 0.2329], ["Ga", 0.5, 0.0, 0.2329], ["Ga", 0.6667, 0.3333, 0.2329], ["Ga", 0.8333, 0.6667, 0.2329], ["Ga", 0.8333, 0.1667, 0.2329], ["N", 0.1667, 0.6667, 0.2472], ["N", 0.3333, 1.0, 0.2472], ["N", 0.1667, 0.1667, 0.2472], ["N", 0.3333, 0.5, 0.2472], ["N", 0.5, 0.8333, 0.2472], ["N", 0.5, 0.3333, 0.2472], ["N", 0.6667, 0.6667, 0.2472], ["N", 0.8333, 1.0, 0.2472], ["N", 0.6667, 0.1667, 0.2472], ["N", 0.8333, 0.5, 0.2472], ["N", 0.0, 0.8333, 0.2472], ["N", 1.0, 0.3333, 0.2472], ["H", 0.3333, 1.0, 0.2701], ["H", 0.1667, 0.1667, 0.2701], ["H", 0.3333, 0.5, 0.2701], ["H", 0.5, 0.8333, 0.2701], ["H", 0.6667, 0.6667, 0.2701], ["H", 0.6667, 0.1667, 0.2701], ["H", 0.8333, 0.5, 0.2701], ["H", 0.0, 0.8333, 0.2701], ["H", 1.0, 0.3333, 0.2701], ["O", 0.8266, 0.6814, 0.673], ["O", 0.613, 0.7438, 0.8011], ["O", 0.9561, 0.616, 0.8349], ["O", 0.3026, 0.3981, 0.86], ["O", 0.214, 0.6906, 0.8738], ["O", 0.2691, 0.5483, 0.9104], ["Zr", 0.1842, 0.1822, 0.6943], ["Zr", 0.5408, 0.215, 0.9275], ["O", 0.0604, 0.7911, 0.7333], ["Zr", 0.8313, 0.0115, 0.701], ["O", 0.2515, 0.3461, 0.7262], ["O", 0.834, 0.6721, 0.9602], ["Zr", 0.4552, 0.6348, 0.9359], ["O", 0.9149, 0.8555, 0.8567], ["O", 0.1319, 0.306, 0.9589], ["O", 0.3339, 0.1677, 0.723], ["O", 0.018, 0.3683, 0.8501], ["Zr", 0.6251, 0.5184, 0.8846], ["O", 0.1175, 0.0917, 0.9042], ["Zr", 0.2885, 0.216, 0.8769], ["O", 0.2159, 0.5104, 0.7554], ["O", 0.2102, 0.2371, 0.7882], ["O", 0.0003, 0.0303, 0.6714], ["Zr", 0.9454, 0.4474, 0.8176], ["O", 0.3606, 0.0716, 0.9005], ["Zr", 0.0059, 0.7468, 0.8681], ["O", 0.6104, 0.8141, 0.9579], ["O", 0.8036, 0.9631, 0.9099], ["O", 0.4651, 0.6606, 0.7189], ["O", 0.9591, 0.2204, 0.8969], ["Zr", 0.253, 0.5239, 0.7051], ["O", 0.4868, 0.507, 0.9587], ["O", 0.3316, 0.1667, 0.6672], ["O", 0.2625, 0.7206, 0.7185], ["O", 0.673, 0.1526, 0.905], ["O", 0.7325, 0.9997, 0.7795], ["O", 0.264, 0.5488, 0.8211], ["O", 0.6384, 0.9507, 0.7204], ["O", 0.0375, 0.004, 0.9593], ["O", 0.7638, 0.3241, 0.8431], ["Zr", 0.8592, 0.3209, 0.8839], ["Zr", 0.3988, 0.323, 0.7544], ["O", 0.1932, 0.3469, 0.6709], ["O", 0.011, 0.5397, 0.9584], ["O", 0.4574, 0.3407, 0.9024], ["Zr", 0.6419, 0.9796, 0.9292], ["O", 0.9777, 0.5134, 0.9032], ["Zr", 0.1556, 0.3264, 0.8237], ["O", 0.9732, 0.5116, 0.6699], ["O", 0.1366, 0.8166, 0.9062], ["O", 0.8408, 0.1925, 0.7338], ["O", 0.3358, 0.6634, 0.6687], ["O", 0.5376, 0.3417, 0.7881], ["Zr", 0.5968, 0.9515, 0.8185], ["Zr", 0.2528, 0.8497, 0.7547], ["O", 0.4456, 0.8479, 0.9089], ["Zr", 0.3405, 0.6067, 0.867], ["Zr", 0.0543, 0.2917, 0.7498], ["O", 0.3536, 0.1536, 0.957], ["Zr", 0.6347, 0.084, 0.7512], ["O", 0.4828, 0.998, 0.669], ["O", 0.659, 0.3049, 0.6708], ["O", 0.7667, 0.0262, 0.8439], ["O", 0.6643, 0.8393, 0.6729], ["O", 0.1174, 0.6775, 0.7802], ["O", 0.1882, 0.9118, 0.847], ["Zr", 0.0007, 0.6938, 0.6915], ["O", 0.6436, 0.2418, 0.7251], ["Zr", 0.8395, 0.5317, 0.9357], ["O", 0.6812, 0.3575, 0.9591], ["Zr", 0.996, 0.1482, 0.9361], ["O", 0.0433, 0.4041, 0.7143], ["O", 0.3661, 0.189, 0.8382], ["O", 0.1573, 0.8314, 0.6683], ["O", 0.9827, 0.9447, 0.7916], ["O", 0.4286, 0.8449, 0.7777], ["O", 0.5089, 0.0503, 0.8459], ["Zr", 0.5652, 0.2388, 0.8244], ["O", 0.8354, 0.4293, 0.7816], ["O", 0.1913, 0.833, 0.9599], ["O", 0.8306, 0.1698, 0.6731], ["O", 0.1011, 0.1419, 0.8456], ["O", 0.4325, 0.9882, 0.7266], ["Zr", 0.7989, 0.8636, 0.7729], ["O", 0.5367, 0.0535, 0.9568], ["Zr", 0.3597, 0.6374, 0.7823], ["Zr", 0.1906, 0.9871, 0.9352], ["O", 0.2782, 0.0111, 0.7802], ["O", 0.8232, 0.6475, 0.8977], ["O", 0.5991, 0.124, 0.7942], ["O", 0.5272, 0.6321, 0.8915], ["O", 0.4551, 0.7992, 0.8466], ["Zr", 0.6105, 0.552, 0.8007], ["O", 0.8218, 0.1217, 0.9584], ["O", 0.8726, 0.5234, 0.7213], ["O", 0.4308, 0.4995, 0.7805], ["O", 0.617, 0.4753, 0.8412], ["O", 0.5573, 0.4703, 0.7305], ["Zr", 0.1747, 0.6579, 0.9267], ["O", 0.3128, 0.6635, 0.9605], ["O", 0.7862, 0.8264, 0.7279], ["O", 0.7001, 0.3864, 0.9025], ["O", 0.0188, 0.1102, 0.7262], ["Zr", 0.4554, 0.8358, 0.698], ["Zr", 0.6258, 0.6339, 0.702], ["Zr", 0.1685, 0.0343, 0.8118], ["O", 0.0129, 0.3215, 0.7927], ["Zr", 0.3539, 0.9045, 0.8728], ["O", 0.7859, 0.6639, 0.7778], ["Zr", 0.9275, 0.6137, 0.7614], ["Zr", 0.4795, 0.154, 0.6948], ["O", 0.5142, 0.5191, 0.6693], ["Zr", 0.9046, 0.019, 0.8703], ["Zr", 0.8347, 0.3371, 0.7003]]}, "structure_after_r2scan": {"lattice_angstrom": [[9.567, 5.524, 0.0], [-9.567, 5.524, 0.0], [0.0, 0.0, 44.613]], "sites_fractional": [["Ga", 0.9983, 0.5019, 0.6289], ["Ga", 0.1678, 0.8343, 0.6282], ["Ga", 0.9998, 0.0003, 0.6288], ["Ga", 0.1704, 0.3354, 0.6292], ["Ga", 0.3325, 0.6633, 0.6273], ["Ga", 0.3345, 0.1659, 0.6258], ["Ga", 0.502, 0.4995, 0.6307], ["Ga", 0.6666, 0.8322, 0.6302], ["Ga", 0.5, 0.9986, 0.6267], ["Ga", 0.6669, 0.3315, 0.6294], ["Ga", 0.8301, 0.6674, 0.6308], ["Ga", 0.8334, 0.166, 0.6303], ["N", 0.166, 0.6655, 0.6142], ["N", 0.3335, 0.9985, 0.6132], ["N", 0.1664, 0.167, 0.6142], ["N", 0.3364, 0.4983, 0.6143], ["N", 0.5007, 0.8317, 0.6144], ["N", 0.5027, 0.3345, 0.6146], ["N", 0.6664, 0.6671, 0.6152], ["N", 0.8327, 0.0002, 0.6151], ["N", 0.6687, 0.166, 0.6144], ["N", 0.8305, 0.501, 0.6151], ["N", 0.9978, 0.8328, 0.615], ["N", 0.0011, 0.3343, 0.616], ["Ga", 0.1664, 0.6664, 0.5707], ["Ga", 0.3331, 0.9993, 0.5699], ["Ga", 0.166, 0.1668, 0.5706], ["Ga", 0.3342, 0.4994, 0.5708], ["Ga", 0.5007, 0.833, 0.5707], ["Ga", 0.5013, 0.3347, 0.5708], ["Ga", 0.6669, 0.6668, 0.5714], ["Ga", 0.8329, 1.0, 0.5712], ["Ga", 0.6676, 0.1671, 0.5708], ["Ga", 0.8326, 0.5006, 0.5712], ["Ga", 0.999, 0.8329, 0.5712], ["Ga", 0.0001, 0.3334, 0.5714], ["N", 0.0, 0.5, 0.5563], ["N", 0.1667, 0.8333, 0.5563], ["N", 0.0, 0.0, 0.5563], ["N", 0.1667, 0.3333, 0.5563], ["N", 0.3333, 0.6667, 0.5563], ["N", 0.3333, 0.1667, 0.5563], ["N", 0.5, 0.5, 0.5563], ["N", 0.6667, 0.8333, 0.5563], ["N", 0.5, 0.0, 0.5563], ["N", 0.6667, 0.3333, 0.5563], ["N", 0.8333, 0.6667, 0.5563], ["N", 0.8333, 0.1667, 0.5563], ["Ga", 0.0, 0.5, 0.5125], ["Ga", 0.1667, 0.8333, 0.5125], ["Ga", 0.0, 0.0, 0.5125], ["Ga", 0.1667, 0.3333, 0.5125], ["Ga", 0.3333, 0.6667, 0.5125], ["Ga", 0.3333, 0.1667, 0.5125], ["Ga", 0.5, 0.5, 0.5125], ["Ga", 0.6667, 0.8333, 0.5125], ["Ga", 0.5, 0.0, 0.5125], ["Ga", 0.6667, 0.3333, 0.5125], ["Ga", 0.8333, 0.6667, 0.5125], ["Ga", 0.8333, 0.1667, 0.5125], ["N", 0.1667, 0.6667, 0.4981], ["N", 0.3333, 1.0, 0.4981], ["N", 0.1667, 0.1667, 0.4981], ["N", 0.3333, 0.5, 0.4981], ["N", 0.5, 0.8333, 0.4981], ["N", 0.5, 0.3333, 0.4981], ["N", 0.6667, 0.6667, 0.4981], ["N", 0.8333, 1.0, 0.4981], ["N", 0.6667, 0.1667, 0.4981], ["N", 0.8333, 0.5, 0.4981], ["N", 0.0, 0.8333, 0.4981], ["N", 1.0, 0.3333, 0.4981], ["Ga", 0.1667, 0.6667, 0.4543], ["Ga", 0.3333, 1.0, 0.4543], ["Ga", 0.1667, 0.1667, 0.4543], ["Ga", 0.3333, 0.5, 0.4543], ["Ga", 0.5, 0.8333, 0.4543], ["Ga", 0.5, 0.3333, 0.4543], ["Ga", 0.6667, 0.6667, 0.4543], ["Ga", 0.8333, 1.0, 0.4543], ["Ga", 0.6667, 0.1667, 0.4543], ["Ga", 0.8333, 0.5, 0.4543], ["Ga", 0.0, 0.8333, 0.4543], ["Ga", 1.0, 0.3333, 0.4543], ["N", 0.0, 0.5, 0.4399], ["N", 0.1667, 0.8333, 0.4399], ["N", 0.0, 0.0, 0.4399], ["N", 0.1667, 0.3333, 0.4399], ["N", 0.3333, 0.6667, 0.4399], ["N", 0.3333, 0.1667, 0.4399], ["N", 0.5, 0.5, 0.4399], ["N", 0.6667, 0.8333, 0.4399], ["N", 0.5, 0.0, 0.4399], ["N", 0.6667, 0.3333, 0.4399], ["N", 0.8333, 0.6667, 0.4399], ["N", 0.8333, 0.1667, 0.4399], ["Ga", 0.0, 0.5, 0.396], ["Ga", 0.1667, 0.8333, 0.396], ["Ga", 0.0, 0.0, 0.396], ["Ga", 0.1667, 0.3333, 0.396], ["Ga", 0.3333, 0.6667, 0.396], ["Ga", 0.3333, 0.1667, 0.396], ["Ga", 0.5, 0.5, 0.396], ["Ga", 0.6667, 0.8333, 0.396], ["Ga", 0.5, 0.0, 0.396], ["Ga", 0.6667, 0.3333, 0.396], ["Ga", 0.8333, 0.6667, 0.396], ["Ga", 0.8333, 0.1667, 0.396], ["N", 0.1667, 0.6667, 0.3817], ["N", 0.3333, 1.0, 0.3817], ["N", 0.1667, 0.1667, 0.3817], ["N", 0.3333, 0.5, 0.3817], ["N", 0.5, 0.8333, 0.3817], ["N", 0.5, 0.3333, 0.3817], ["N", 0.6667, 0.6667, 0.3817], ["N", 0.8333, 1.0, 0.3817], ["N", 0.6667, 0.1667, 0.3817], ["N", 0.8333, 0.5, 0.3817], ["N", 0.0, 0.8333, 0.3817], ["N", 1.0, 0.3333, 0.3817], ["H", 0.3333, 1.0, 0.3588], ["H", 0.1667, 0.1667, 0.3588], ["H", 0.3333, 0.5, 0.3588], ["H", 0.5, 0.8333, 0.3588], ["H", 0.6667, 0.6667, 0.3588], ["H", 0.6667, 0.1667, 0.3588], ["H", 0.8333, 0.5, 0.3588], ["H", 0.0, 0.8333, 0.3588], ["H", 1.0, 0.3333, 0.3588], ["Ga", 0.0006, 0.5021, 0.9995], ["Ga", 0.1692, 0.8308, 0.0016], ["Ga", 0.0035, 0.9972, 0.0009], ["Ga", 0.1659, 0.3323, 0.9999], ["Ga", 0.3305, 0.6676, 0.0014], ["Ga", 0.3351, 0.1666, 0.9989], ["Ga", 0.4984, 0.4996, 0.9992], ["Ga", 0.6614, 0.8299, 0.9983], ["Ga", 0.5016, 0.0056, 0.9977], ["Ga", 0.6691, 0.336, 0.001], ["Ga", 0.8332, 0.6692, 0.0008], ["Ga", 0.8313, 0.1615, 0.9997], ["N", 0.1646, 0.664, 0.0156], ["N", 0.3362, 0.0015, 0.0142], ["N", 0.1697, 0.1667, 0.0144], ["N", 0.332, 0.4998, 0.0143], ["N", 0.4993, 0.8376, 0.0135], ["N", 0.4999, 0.3337, 0.0136], ["N", 0.664, 0.667, 0.014], ["N", 0.8324, 0.994, 0.0136], ["N", 0.6686, 0.168, 0.014], ["N", 0.8348, 0.5017, 0.0147], ["N", 0.0024, 0.8322, 0.0151], ["N", 0.9968, 0.3324, 0.0134], ["Ga", 0.1661, 0.666, 0.0588], ["Ga", 0.3345, 0.0007, 0.0579], ["Ga", 0.1677, 0.1669, 0.058], ["Ga", 0.3331, 0.4997, 0.058], ["Ga", 0.5003, 0.8348, 0.0576], ["Ga", 0.4995, 0.3334, 0.0578], ["Ga", 0.6661, 0.667, 0.0578], ["Ga", 0.8329, 0.9986, 0.0577], ["Ga", 0.6667, 0.1665, 0.0578], ["Ga", 0.834, 0.5003, 0.0582], ["Ga", 0.0003, 0.8331, 0.0585], ["Ga", 0.9994, 0.3334, 0.0576], ["N", 0.0, 0.5, 0.0726], ["N", 0.1667, 0.8333, 0.0726], ["N", 0.0, 0.0, 0.0726], ["N", 0.1667, 0.3333, 0.0726], ["N", 0.3333, 0.6667, 0.0726], ["N", 0.3333, 0.1667, 0.0726], ["N", 0.5, 0.5, 0.0726], ["N", 0.6667, 0.8333, 0.0726], ["N", 0.5, 0.0, 0.0726], ["N", 0.6667, 0.3333, 0.0726], ["N", 0.8333, 0.6667, 0.0726], ["N", 0.8333, 0.1667, 0.0726], ["Ga", 0.0, 0.5, 0.1164], ["Ga", 0.1667, 0.8333, 0.1164], ["Ga", 0.0, 0.0, 0.1164], ["Ga", 0.1667, 0.3333, 0.1164], ["Ga", 0.3333, 0.6667, 0.1164], ["Ga", 0.3333, 0.1667, 0.1164], ["Ga", 0.5, 0.5, 0.1164], ["Ga", 0.6667, 0.8333, 0.1164], ["Ga", 0.5, 0.0, 0.1164], ["Ga", 0.6667, 0.3333, 0.1164], ["Ga", 0.8333, 0.6667, 0.1164], ["Ga", 0.8333, 0.1667, 0.1164], ["N", 0.1667, 0.6667, 0.1308], ["N", 0.3333, 1.0, 0.1308], ["N", 0.1667, 0.1667, 0.1308], ["N", 0.3333, 0.5, 0.1308], ["N", 0.5, 0.8333, 0.1308], ["N", 0.5, 0.3333, 0.1308], ["N", 0.6667, 0.6667, 0.1308], ["N", 0.8333, 1.0, 0.1308], ["N", 0.6667, 0.1667, 0.1308], ["N", 0.8333, 0.5, 0.1308], ["N", 0.0, 0.8333, 0.1308], ["N", 1.0, 0.3333, 0.1308], ["Ga", 0.1667, 0.6667, 0.1746], ["Ga", 0.3333, 1.0, 0.1746], ["Ga", 0.1667, 0.1667, 0.1746], ["Ga", 0.3333, 0.5, 0.1746], ["Ga", 0.5, 0.8333, 0.1746], ["Ga", 0.5, 0.3333, 0.1746], ["Ga", 0.6667, 0.6667, 0.1746], ["Ga", 0.8333, 1.0, 0.1746], ["Ga", 0.6667, 0.1667, 0.1746], ["Ga", 0.8333, 0.5, 0.1746], ["Ga", 0.0, 0.8333, 0.1746], ["Ga", 1.0, 0.3333, 0.1746], ["N", 0.0, 0.5, 0.189], ["N", 0.1667, 0.8333, 0.189], ["N", 0.0, 0.0, 0.189], ["N", 0.1667, 0.3333, 0.189], ["N", 0.3333, 0.6667, 0.189], ["N", 0.3333, 0.1667, 0.189], ["N", 0.5, 0.5, 0.189], ["N", 0.6667, 0.8333, 0.189], ["N", 0.5, 0.0, 0.189], ["N", 0.6667, 0.3333, 0.189], ["N", 0.8333, 0.6667, 0.189], ["N", 0.8333, 0.1667, 0.189], ["Ga", 0.0, 0.5, 0.2329], ["Ga", 0.1667, 0.8333, 0.2329], ["Ga", 0.0, 0.0, 0.2329], ["Ga", 0.1667, 0.3333, 0.2329], ["Ga", 0.3333, 0.6667, 0.2329], ["Ga", 0.3333, 0.1667, 0.2329], ["Ga", 0.5, 0.5, 0.2329], ["Ga", 0.6667, 0.8333, 0.2329], ["Ga", 0.5, 0.0, 0.2329], ["Ga", 0.6667, 0.3333, 0.2329], ["Ga", 0.8333, 0.6667, 0.2329], ["Ga", 0.8333, 0.1667, 0.2329], ["N", 0.1667, 0.6667, 0.2472], ["N", 0.3333, 1.0, 0.2472], ["N", 0.1667, 0.1667, 0.2472], ["N", 0.3333, 0.5, 0.2472], ["N", 0.5, 0.8333, 0.2472], ["N", 0.5, 0.3333, 0.2472], ["N", 0.6667, 0.6667, 0.2472], ["N", 0.8333, 1.0, 0.2472], ["N", 0.6667, 0.1667, 0.2472], ["N", 0.8333, 0.5, 0.2472], ["N", 0.0, 0.8333, 0.2472], ["N", 1.0, 0.3333, 0.2472], ["H", 0.3333, 1.0, 0.2701], ["H", 0.1667, 0.1667, 0.2701], ["H", 0.3333, 0.5, 0.2701], ["H", 0.5, 0.8333, 0.2701], ["H", 0.6667, 0.6667, 0.2701], ["H", 0.6667, 0.1667, 0.2701], ["H", 0.8333, 0.5, 0.2701], ["H", 0.0, 0.8333, 0.2701], ["H", 1.0, 0.3333, 0.2701], ["O", 0.8314, 0.6767, 0.6734], ["O", 0.6272, 0.7333, 0.7957], ["O", 0.9623, 0.5797, 0.8352], ["O", 0.2876, 0.38, 0.8604], ["O", 0.2182, 0.6913, 0.8741], ["O", 0.2612, 0.5433, 0.9107], ["Zr", 0.1889, 0.1754, 0.6933], ["Zr", 0.5345, 0.2105, 0.9282], ["O", 0.069, 0.7791, 0.7352], ["Zr", 0.8354, 0.0047, 0.6994], ["O", 0.2532, 0.3341, 0.7256], ["O", 0.8303, 0.6682, 0.9602], ["Zr", 0.4518, 0.6336, 0.9347], ["O", 0.9268, 0.842, 0.8583], ["O", 0.1387, 0.3044, 0.9599], ["O", 0.3432, 0.1619, 0.723], ["O", 0.9549, 0.2761, 0.8502], ["Zr", 0.618, 0.5117, 0.8826], ["O", 0.1127, 0.0925, 0.9038], ["Zr", 0.2857, 0.2047, 0.8774], ["O", 0.2207, 0.4941, 0.756], ["O", 0.2078, 0.2024, 0.7848], ["O", 0.0053, 0.0272, 0.6703], ["Zr", 0.9432, 0.402, 0.8191], ["O", 0.3521, 0.0618, 0.9014], ["Zr", 0.0035, 0.7111, 0.8689], ["O", 0.6117, 0.8122, 0.9568], ["O", 0.8144, 0.9865, 0.9064], ["O", 0.4726, 0.6549, 0.7159], ["O", 0.963, 0.2664, 0.9071], ["Zr", 0.2577, 0.5182, 0.7057], ["O", 0.4839, 0.5079, 0.9583], ["O", 0.3368, 0.1597, 0.6671], ["O", 0.2703, 0.7127, 0.7182], ["O", 0.657, 0.1425, 0.9036], ["O", 0.744, 0.9846, 0.7767], ["O", 0.1796, 0.5024, 0.8259], ["O", 0.6458, 0.9403, 0.7196], ["O", 0.0325, 0.9974, 0.9594], ["O", 0.7405, 0.3049, 0.8417], ["Zr", 0.8405, 0.3096, 0.8845], ["Zr", 0.3803, 0.2944, 0.7569], ["O", 0.1976, 0.3406, 0.6707], ["O", 0.0026, 0.5307, 0.9576], ["O", 0.4524, 0.3323, 0.902], ["Zr", 0.6464, 0.9801, 0.9289], ["O", 0.9718, 0.5264, 0.9004], ["Zr", 0.1769, 0.309, 0.8194], ["O", 0.9748, 0.5085, 0.6701], ["O", 0.1325, 0.8093, 0.9069], ["O", 0.8477, 0.1844, 0.7316], ["O", 0.3367, 0.6549, 0.6682], ["O", 0.5246, 0.3154, 0.7889], ["Zr", 0.5912, 0.909, 0.8137], ["Zr", 0.2679, 0.8483, 0.7535], ["O", 0.4563, 0.8436, 0.9067], ["Zr", 0.3228, 0.5825, 0.8663], ["Zr", 0.0554, 0.2802, 0.7487], ["O", 0.3473, 0.1473, 0.9569], ["Zr", 0.6486, 0.0764, 0.7501], ["O", 0.4866, 0.9909, 0.6684], ["O", 0.6629, 0.3003, 0.6706], ["O", 0.7488, 0.9628, 0.8411], ["O", 0.6695, 0.8396, 0.6718], ["O", 0.1472, 0.6755, 0.7808], ["O", 0.1826, 0.8836, 0.8468], ["Zr", 0.0016, 0.6879, 0.6928], ["O", 0.65, 0.235, 0.7248], ["Zr", 0.8318, 0.5288, 0.9351], ["O", 0.6763, 0.3528, 0.9592], ["Zr", 0.9986, 0.1552, 0.9358], ["O", 0.0474, 0.4016, 0.714], ["O", 0.3651, 0.1653, 0.8402], ["O", 0.1552, 0.8266, 0.6688], ["O", 0.9911, 0.9136, 0.7914], ["O", 0.4289, 0.8225, 0.7756], ["O", 0.4954, 0.001, 0.8431], ["Zr", 0.5529, 0.1999, 0.8222], ["O", 0.8679, 0.4093, 0.7787], ["O", 0.1864, 0.8291, 0.9605], ["O", 0.8355, 0.1664, 0.6725], ["O", 0.1075, 0.1229, 0.8426], ["O", 0.4427, 0.9814, 0.726], ["Zr", 0.8098, 0.8453, 0.7713], ["O", 0.534, 0.0482, 0.9564], ["Zr", 0.3097, 0.6222, 0.7903], ["Zr", 0.1803, 0.9782, 0.9359], ["O", 0.2959, 0.0026, 0.7821], ["O", 0.8129, 0.6388, 0.8971], ["O", 0.6043, 0.0976, 0.7928], ["O", 0.5129, 0.6169, 0.8904], ["O", 0.4316, 0.7241, 0.8331], ["Zr", 0.5935, 0.5341, 0.7971], ["O", 0.8198, 0.1146, 0.9592], ["O", 0.8717, 0.5181, 0.7226], ["O", 0.3796, 0.4671, 0.7978], ["O", 0.6159, 0.4894, 0.8393], ["O", 0.5469, 0.4845, 0.7433], ["Zr", 0.1665, 0.6494, 0.9273], ["O", 0.3109, 0.662, 0.9602], ["O", 0.7906, 0.8108, 0.726], ["O", 0.6937, 0.3797, 0.9028], ["O", 0.0225, 0.0992, 0.7251], ["Zr", 0.4629, 0.8272, 0.6971], ["Zr", 0.6274, 0.619, 0.706], ["Zr", 0.1684, 0.0033, 0.8133], ["O", 0.0152, 0.2816, 0.7925], ["Zr", 0.3501, 0.9029, 0.8748], ["O", 0.7922, 0.6408, 0.7782], ["Zr", 0.9406, 0.6, 0.764], ["Zr", 0.4871, 0.1467, 0.6943], ["O", 0.5262, 0.5049, 0.6716], ["Zr", 0.9075, 0.0026, 0.8664], ["Zr", 0.8405, 0.3349, 0.7003]]}, "definitions": "The barrier for holes is the channel's valence edge less the insulator's, and that for electrons is the insulator's conduction edge less the channel's. By our own rule, the glass's valence edge passes over one filled level for every 20 anions, which in oxides usually puts it 0.2 to 0.7 eV under the highest, and with nitrogen can put it further. Its conduction edge passes over up to as many empty levels that are spread over fewer than ten atoms.", "run_times": ["r²SCAN and HSE06 on the channel's crystal (4 atoms): 11 s on 16 vCPUs (Intel Xeon).", "melt, quench and vibrations of the glass with PET-MAD, 6 runs (99 atoms): 888 to 1,535 s each on 4 vCPUs (AMD EPYC, Intel Xeon).", "r²SCAN relaxation of the glass in the DFT code, 6 runs (99 atoms): 70 to 394 s each on 16 vCPUs (AMD EPYC, Intel Xeon).", "levels of the glass in the DFT code, once with HSE06 and twice with dielectric-dependent PBE0, 6 runs (99 atoms): 195 to 486 s each on 16 vCPUs (AMD EPYC, Intel Xeon).", "melt and quench of the insulator on the channel with PET-MAD, 10 runs (282 atoms): 648 to 3,246 s each on 16 vCPUs (AMD EPYC, Intel Xeon).", "r²SCAN relaxation of the stack in the DFT code, 10 runs (372 atoms): 278 to 646 s each on 16 vCPUs (AMD EPYC, Intel Xeon)."]}